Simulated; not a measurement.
{"material": "amorphous SiO₂/largely crystalline HfO₂ with an oxide layer of 75% Sr and 25% Mo", "family": "dipole layers between amorphous silica and largely crystalline hafnia", "design": {"dopant": "Sr", "codopant": "Mo", "share": 25}, "added_cations_1e14_per_cm2": {"Mo": 1.81, "Sr": 5.44}, "method": "Learned potentials made this structure. NEP89 quenched the two films, and PET-MAD relaxed them, and then, with every mass set to 25 u, melted the middle of the stack at 5000 K, held it at 3200 K for 4.5 ps, cooled it to 1400 K in 9 ps and then to 100 K, and relaxed it. r²SCAN at 500 eV (PAW, Γ point, dipole correction) then relaxed it for up to 12 steps, towards 0.12 eV/Å. Atoms tagged 0 stayed where the potentials put them, and those tagged 2 moved as one body. The undoped stacks' and crystalline oxides' values were calculated beforehand in the DFT code, with the same PAW files. A threshold shift is the vacuum step of a blank, which is the same stack with a layer of HfO₂, less this stack's.", "check_against_measurements": "This method missed its check: for six elements, differences between mean shifts were 0.32 V off, where 0.25 was allowed and predicting no change gives 0.44. That supports a large change's direction, and not its size. The other quantities are unchecked. No measured shift was compared for Mo. Measured with Sr alone, in other stacks: the most negative of five caps of unknown dose (Kirsch et al., Applied Physics Letters, 2008), whose shifts were 0.25 to 0.6 V in size (Sivasubramani et al., VLSI Symposium 2007).", "limits": "There is no silicon channel, gate metal or fixed charge, and the layer was put at the interface by hand. The potentials have no explicit long-range electrostatics. PET-MAD's energies favour large dipoles more than r²SCAN's do, so it probably exaggerates differences between layers. The slab's free faces can set its gap. The melt's height is fixed by an assumed volume for each oxide, which the added thickness mostly repeats.", "note": "This is one small glass. Its step scatters from glass to glass by 0.6 to 1.2 V, depending on the layer, so only the mean of many is a prediction. A state's shares are as the DFT code divides it among the atoms, and another division would give other shares.", "zero_of_the_shifts": "The blank only adds HfO₂ to HfO₂, which should shift nothing, yet its vacuum step lies 0.26 ± 0.05 V from that of the stack with no layer, for an unknown cause. So the zero of these shifts is unsure by about that much, and those from the blank were mostly more negative than the measured ones.", "threshold_shift_of_all_cells_V": {"mean": -0.851, "standard_error": 0.081, "cells": 127, "mean_from_the_stack_with_no_layer": -0.588}, "r2SCAN": {"vacuum_step_hafnia_less_silica_eV": -0.891, "slab_gap_eV": 2.658, "highest_filled_state_shares": {"O": 0.95, "Si": 0.0, "Hf": 0.04, "Sr": 0.01, "Mo": 0.0}, "lowest_empty_state_shares": {"O": 0.42, "Si": 0.02, "Hf": 0.0, "Sr": 0.01, "Mo": 0.56}, "threshold_shift_V": -0.448, "largest_force_left_eV_per_angstrom": 0.094, "dopants": {"Mo": {"effective_coordination_number": 3.88, "oxygen_bond_angstrom": 1.762, "share_of_its_oxygens_on_Si": 0.25, "share_of_its_oxygens_on_Hf": 0.25}, "Sr": {"effective_coordination_number": 5.54, "oxygen_bond_angstrom": 2.565, "share_of_its_oxygens_on_Si": 0.56, "share_of_its_oxygens_on_Hf": 0.48}}, "Si_O_Si_bridges": 39, "oxygens_on_one_Si": 18, "O_O_bonds": 0}, "structure_from_the_learned_potentials": {"cell_angstrom": [10.5, 10.5, 30.0], "elements": "O Si O O O O Si O O O Si O O O Si O O Si O Si O Si O O O Si O Si Si O Si Si O O O O Si O O O O O Si O O O O O Si Si Si Si O O O O O O O O Si O O Si Si Si O O Si O Si O Hf O O O Hf Hf Hf O O O Hf Hf O O O Hf Hf O O Hf O O O O Hf O O Hf Hf Hf O O O O O O Hf O Hf O O O O O Hf O Hf Hf O Hf O Hf O O O O O O Hf O Hf O O O O O Hf Hf O O O O O O O O O Sr Sr O O Sr O O Sr O O Sr Mo O Mo Sr", "tags": "10101111011001011011101010001011110111000010000100101010010000010110110022222221112212211212111112211222112221112121212121212121221122121211121111111111111111111111", "positions_angstrom": [[2.481, 8.372, 15.862], [9.276, 6.598, 9.021], [1.718, 10.058, 10.99], [2.996, 5.014, 5.304], [9.064, 1.101, 10.86], [4.375, 6.118, 15.397], [1.596, 4.713, 15.394], [9.186, 5.47, 13.217], [1.563, 6.036, 7.035], [8.928, 6.317, 10.573], [4.6, 2.074, 14.977], [9.256, 2.443, 7.589], [2.486, 1.594, 9.028], [5.034, 3.517, 15.566], [8.118, 1.306, 7.478], [7.233, 9.742, 10.762], [7.02, 4.67, 11.86], [5.619, 5.34, 8.575], [3.859, 0.935, 11.237], [2.798, 0.344, 10.103], [0.99, 2.382, 11.293], [3.418, 9.474, 7.558], [4.958, 1.839, 13.421], [8.483, 7.932, 8.503], [4.707, 5.675, 12.724], [4.455, 5.193, 6.007], [5.246, 6.572, 5.645], [1.819, 4.564, 6.371], [4.976, 1.919, 11.82], [4.248, 5.209, 7.665], [1.601, 7.638, 14.738], [0.682, 3.861, 10.502], [0.15, 1.869, 18.28], [1.401, 5.173, 10.951], [0.328, 7.123, 8.967], [4.67, 3.431, 11.387], [3.686, 5.83, 13.964], [9.556, 3.707, 11.038], [0.644, 3.569, 8.876], [4.739, 2.2, 7.721], [10.146, 8.079, 6.593], [4.772, 8.794, 6.982], [8.27, 5.734, 11.989], [6.522, 4.073, 8.056], [7.016, 1.912, 6.444], [3.622, 9.763, 9.161], [6.17, 6.789, 8.103], [6.489, 1.595, 11.365], [5.922, 2.996, 6.965], [5.887, 7.631, 6.729], [7.544, 0.839, 10.422], [8.675, 8.676, 7.077], [1.189, 0.326, 16.282], [8.685, 10.321, 7.126], [0.55, 3.488, 15.541], [0.257, 4.085, 6.268], [2.465, 3.141, 6.893], [5.448, 9.107, 13.101], [2.119, 8.528, 7.411], [7.323, 1.287, 8.892], [10.026, 3.853, 7.722], [3.101, 0.407, 6.825], [5.366, 3.873, 5.705], [5.432, 4.831, 11.559], [0.922, 7.451, 7.474], [9.87, 2.235, 11.721], [9.787, 1.911, 13.27], [9.201, 5.213, 8.122], [9.005, 2.004, 17.976], [5.314, 5.546, 10.124], [3.167, 1.871, 7.573], [7.318, 8.254, 6.239], [9.684, 2.509, 23.166], [8.329, 9.512, 24.627], [3.078, 6.008, 24.637], [8.329, 6.008, 24.628], [9.697, 6.007, 23.16], [7.027, 4.256, 24.266], [9.697, 9.51, 23.158], [2.03, 6.188, 21.004], [3.959, 9.454, 21.078], [6.89, 9.13, 20.731], [1.782, 7.758, 24.267], [7.034, 7.759, 24.258], [2.577, 7.75, 18.819], [8.27, 0.772, 22.676], [5.879, 2.511, 24.695], [3.341, 0.834, 20.487], [3.427, 7.506, 20.545], [3.021, 4.251, 22.686], [0.988, 6.226, 15.365], [1.774, 0.76, 24.274], [4.055, 9.884, 17.588], [5.613, 6.319, 17.717], [1.712, 2.121, 20.726], [5.527, 3.284, 18.158], [4.914, 1.137, 17.776], [0.626, 2.509, 24.696], [5.55, 4.256, 22.882], [5.516, 3.936, 20.066], [2.091, 4.222, 20.537], [4.444, 6.009, 23.164], [0.301, 4.256, 22.883], [5.889, 6.014, 24.686], [2.73, 7.139, 13.582], [3.12, 1.851, 18.199], [3.033, 7.761, 22.682], [5.548, 0.763, 22.882], [4.432, 2.51, 23.173], [5.45, 0.749, 19.656], [7.299, 0.613, 20.667], [8.19, 5.629, 16.613], [5.89, 9.507, 24.688], [6.981, 2.672, 20.703], [5.559, 7.76, 22.87], [8.08, 7.415, 18.966], [7.027, 0.762, 24.265], [9.584, 2.378, 21.102], [4.444, 9.51, 23.166], [0.13, 0.858, 20.193], [3.07, 2.512, 24.655], [1.958, 9.293, 17.636], [8.271, 4.25, 22.678], [8.807, 4.135, 20.364], [0.637, 6.012, 24.69], [8.548, 0.815, 19.087], [3.078, 9.512, 24.638], [4.225, 2.656, 21.082], [0.3, 0.763, 22.883], [3.019, 0.772, 22.687], [1.644, 2.127, 16.8], [5.018, 6.31, 20.986], [1.776, 4.256, 24.273], [8.321, 2.511, 24.646], [2.474, 4.348, 16.745], [0.311, 7.759, 22.873], [0.109, 8.689, 17.67], [8.284, 7.761, 22.673], [7.215, 7.183, 20.903], [4.422, 4.696, 17.098], [9.771, 9.756, 21.038], [0.636, 9.506, 24.689], [3.003, 1.85, 15.18], [9.09, 6.127, 21.114], [7.336, 7.162, 12.281], [2.611, 4.604, 14.11], [0.612, 8.619, 13.951], [7.047, 5.24, 20.007], [1.795, 10.332, 19.542], [0.141, 7.306, 19.655], [8.741, 3.588, 14.814], [8.666, 1.616, 16.476], [5.436, 0.938, 15.809], [1.569, 0.646, 13.299], [3.609, 4.625, 19.222], [7.238, 8.257, 16.364], [9.418, 9.789, 15.867], [0.295, 4.523, 19.81], [8.112, 9.585, 13.563], [1.147, 7.469, 11.503], [7.312, 6.852, 17.433], [8.556, 3.449, 18.483], [7.025, 8.922, 12.425], [4.853, 8.758, 15.608]]}, "structure_after_r2SCAN": {"cell_angstrom": [10.5, 10.5, 30.0], "elements": "O Si O O O O Si O O O Si O O O Si O O Si O Si O Si O O O Si O Si Si O Si Si O O O O Si O O O O O Si O O O O O Si Si Si Si O O O O O O O O Si O O Si Si Si O O Si O Si O Hf O O O Hf Hf Hf O O O Hf Hf O O O Hf Hf O O Hf O O O O Hf O O Hf Hf Hf O O O O O O Hf O Hf O O O O O Hf O Hf Hf O Hf O Hf O O O O O O Hf O Hf O O O O O Hf Hf O O O O O O O O O Sr Sr O O Sr O O Sr O O Sr Mo O Mo Sr", "tags": "10101111011001011011101010001011110111000010000100101010010000010110110022222221112212211212111112211222112221112121212121212121221122121211121111111111111111111111", "positions_angstrom": [[2.613, 8.622, 15.63], [9.276, 6.598, 9.021], [1.732, 10.088, 10.987], [2.996, 5.014, 5.304], [9.13, 1.079, 10.823], [4.363, 6.3, 15.256], [1.634, 4.884, 15.281], [9.222, 5.562, 13.195], [1.563, 6.036, 7.035], [8.923, 6.328, 10.562], [4.721, 2.276, 14.861], [9.256, 2.443, 7.589], [2.486, 1.594, 9.028], [5.124, 3.747, 15.386], [8.118, 1.306, 7.478], [7.286, 9.707, 10.656], [7.065, 4.672, 11.852], [5.619, 5.34, 8.575], [3.917, 0.94, 11.186], [2.814, 0.355, 10.098], [1.052, 2.407, 11.282], [3.418, 9.474, 7.558], [4.99, 1.991, 13.308], [8.483, 7.932, 8.503], [4.741, 5.669, 12.651], [4.455, 5.193, 6.007], [5.246, 6.572, 5.645], [1.819, 4.564, 6.371], [5.038, 1.943, 11.719], [4.248, 5.209, 7.665], [1.694, 7.809, 14.597], [0.699, 3.879, 10.503], [0.23, 2.027, 18.09], [1.403, 5.208, 10.915], [0.328, 7.123, 8.967], [4.775, 3.433, 11.188], [3.693, 5.945, 13.832], [9.586, 3.684, 11.05], [0.644, 3.569, 8.876], [4.739, 2.2, 7.721], [10.146, 8.079, 6.593], [4.772, 8.794, 6.982], [8.275, 5.782, 11.985], [6.522, 4.073, 8.056], [7.016, 1.912, 6.444], [3.622, 9.763, 9.161], [6.17, 6.789, 8.103], [6.561, 1.54, 11.372], [5.922, 2.996, 6.965], [5.887, 7.631, 6.729], [7.608, 0.812, 10.401], [8.675, 8.676, 7.077], [1.275, 0.54, 16.077], [8.685, 10.321, 7.126], [0.592, 3.661, 15.435], [0.257, 4.085, 6.268], [2.465, 3.141, 6.893], [5.475, 9.209, 13.038], [2.119, 8.528, 7.411], [7.323, 1.287, 8.892], [10.026, 3.853, 7.722], [3.101, 0.407, 6.825], [5.366, 3.873, 5.705], [5.487, 4.834, 11.508], [0.922, 7.451, 7.474], [9.938, 2.206, 11.706], [9.857, 1.872, 13.253], [9.201, 5.213, 8.122], [9.09, 2.164, 17.783], [5.368, 5.62, 10.115], [3.167, 1.871, 7.573], [7.318, 8.254, 6.239], [9.786, 2.732, 22.922], [8.431, 9.736, 24.383], [3.18, 6.232, 24.392], [8.43, 6.231, 24.384], [9.798, 6.23, 22.915], [7.129, 4.479, 24.022], [9.798, 9.733, 22.914], [2.142, 6.391, 20.743], [4.059, 9.671, 20.83], [6.995, 9.342, 20.486], [1.884, 7.981, 24.022], [7.136, 7.982, 24.014], [2.715, 7.948, 18.558], [8.372, 0.996, 22.432], [5.981, 2.734, 24.45], [3.427, 1.051, 20.244], [3.535, 7.725, 20.308], [3.122, 4.474, 22.441], [1.099, 6.421, 15.286], [1.876, 0.984, 24.03], [4.156, 10.128, 17.402], [5.754, 6.555, 17.452], [1.804, 2.326, 20.521], [5.625, 3.51, 17.975], [5.028, 1.375, 17.609], [0.728, 2.732, 24.452], [5.651, 4.479, 22.638], [5.63, 4.191, 19.879], [2.222, 4.414, 20.33], [4.546, 6.232, 22.92], [0.402, 4.479, 22.639], [5.99, 6.237, 24.442], [2.764, 7.254, 13.407], [3.22, 2.054, 18.084], [3.135, 7.984, 22.438], [5.65, 0.986, 22.638], [4.534, 2.733, 22.929], [5.559, 0.972, 19.468], [7.384, 0.83, 20.473], [8.379, 5.793, 16.434], [5.992, 9.73, 24.444], [7.086, 2.921, 20.477], [5.661, 7.983, 22.626], [8.235, 7.662, 18.72], [7.129, 0.985, 24.021], [9.676, 2.601, 20.868], [4.546, 9.734, 22.922], [0.221, 1.054, 20.006], [3.172, 2.735, 24.41], [2.052, 9.518, 17.426], [8.373, 4.473, 22.433], [8.913, 4.342, 20.122], [0.739, 6.235, 24.446], [8.619, 1.01, 18.899], [3.18, 9.735, 24.394], [4.31, 2.892, 20.836], [0.402, 0.986, 22.639], [3.121, 0.996, 22.443], [1.739, 2.33, 16.669], [5.114, 6.502, 20.747], [1.878, 4.479, 24.028], [8.423, 2.734, 24.401], [2.549, 4.506, 16.599], [0.413, 7.982, 22.629], [0.243, 8.832, 17.38], [8.386, 7.984, 22.428], [7.38, 7.417, 20.645], [4.502, 4.918, 16.938], [9.835, 9.977, 20.825], [0.738, 9.729, 24.445], [3.143, 2.022, 15.126], [9.236, 6.338, 20.856], [7.304, 7.173, 12.263], [2.61, 4.735, 13.977], [0.669, 8.755, 13.818], [7.177, 5.487, 19.719], [1.871, 10.525, 19.328], [0.315, 7.249, 19.214], [8.763, 3.67, 14.726], [8.736, 1.741, 16.3], [5.621, 1.18, 15.673], [1.691, 0.698, 13.33], [3.717, 4.873, 18.992], [7.419, 8.398, 16.101], [9.518, 9.97, 15.615], [0.434, 4.692, 19.551], [8.171, 9.631, 13.396], [1.163, 7.549, 11.438], [7.481, 7.026, 17.212], [8.664, 3.631, 18.248], [7.029, 8.946, 12.338], [4.996, 8.87, 15.553]]}, "run_times": ["melt and quench of 2 cells with the learned potential PET-MAD, 64 runs (164 atoms): 2,013 to 4,847 s each on 4 vCPUs (AMD EPYC, Intel Xeon).", "r²SCAN relaxation, 128 runs (164 atoms): 104 to 1,006 s each on 16 vCPUs (AMD EPYC, Intel Xeon).", "HSE06 single point, 4 runs (164 atoms): 482 to 941 s each on 16 vCPUs (AMD EPYC, Intel Xeon)."]}